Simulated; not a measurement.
{"formula": "Cu3Zn(OH)6Cl2", "space_group": "R-3m", "property": "a calculation that gave no result", "of": {"calculation": "magnetocrystalline anisotropy", "settings": {"functional": "r2SCAN", "self-consistent": false}}, "method": {"name": "magnetocrystalline anisotropy, for the crystal as relaxed in r²SCAN+U (U = 3 eV on Cu)", "program": "dft"}, "notes": ["The remaining notes are on the crystal's structure and ground state.", "A non-collinear magnetic order, of which none was calculated, may be lower.", "In our tests on ten oxides and oxychlorides of divalent Cu, the gap in r²SCAN with a U missed measured ones by 0.4 eV on average, and was from 1.0 too narrow to 0.4 too wide.", "r²SCAN+U can choose the wrong magnetic order, or give one to a crystal that really has none."], "caution": "The crystal's structure or ground state is in some doubt; see the notes after the results.", "structure": {"cell": {"a": 6.851, "c": 13.978}, "sites": [["Cu", "9d", 0.5, 0, 0.5], ["Zn", "3a", 0, 0, 0], ["O", "18h", 0.1272, 0.8728, 0.1058], ["H", "18h", 0.1313, 0.8687, 0.5897], ["Cl", "6c", 0, 0, 0.3079]], "relaxed_in": "r²SCAN+U (U = 3 eV on Cu)", "starting_structure": "a measured one from the Crystallography Open Database"}, "ground_state": {"method": "r²SCAN+U", "program": "dft", "energy_above_hull_meV_per_atom": 0, "magnetic_order": "antiferromagnetic", "kind_of_order_is_decided_in_this_method": false}, "notes_on_the_results": {"notes": ["The anisotropy is not settled, since second variation couldn't be solved, and self-consistent runs alone aren't made for an order of so low a symmetry. The finest k-mesh has 30 points, with a smearing of 0.05 eV.", "The remaining notes are on the crystal's structure and ground state.", "The magnetic order is undecided, since the lowest states are too close to rank with confidence.", "The gap depends on the order: in r²SCAN+U and on the same k-points, another state, with a net moment of 1.0 μB per formula unit, has a gap that is 0.26 eV narrower.", "In its magnetic order, a distortion shifts atoms by up to 0.02 Å, which is averaged out in the structure that is given."]}, "run_times": {"this_calculation": ["r²SCAN single point with force-theorem magnetic anisotropy, stopped by an error (36 atoms, 30 k-points, spin-polarised): 1.8 min on 16 vCPUs (AMD EPYC).", "r²SCAN single point (36 atoms, 30 k-points, spin-polarised): 37 s on 16 vCPUs (AMD EPYC).", "pymatgen, Ewald sums of magnetic dipoles: 1 s on 4 vCPUs (Intel Xeon).", "Together these used 38 vCPU-minutes."]}}